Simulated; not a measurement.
{"formula": "NbSe2", "space_group": "P6_3/mmc", "property": "dilute substitutional solute", "of": {"solute": "Ir"}, "method": {"name": "r²SCAN+rVV10 supercell, relaxed in a fixed cell and corrected for its strain", "program": "dft", "known_error": "In pure non-magnetic metals, plain r²SCAN missed 22 measured heats of solution by 0.13 eV on average and up to 0.5, 32 changes of volume by 0.6 Å³ and up to 3.8, with transition metals' the worst, and 18 bindings with a vacancy by 0.07 eV and up to 0.2, and all three heats at saturation were 0.3 to 0.7 eV too high; no compound was checked; no magnet was checked in this functional."}, "notes": ["One atom of Ir took the place of one of Nb or Se in a ferromagnetic supercell of 54 atoms that repeats every 10.4 Å, and the atoms were relaxed in the fixed cell. Each of two unlike sites was calculated.", "The remaining notes are on the crystal's structure and ground state.", "r²SCAN+rVV10 can give a metal moments that are too large, or that the real one lacks, and can choose the wrong order."], "caution": "The crystal's structure or ground state is in some doubt; see the notes after the results.", "structure": {"cell": {"a": 3.475, "c": 12.811}, "sites": [["Nb", "2b", 0, 0, 0.25], ["Se", "4f", "1/3", "2/3", 0.12]], "relaxed_in": "r²SCAN+rVV10", "starting_structure": "a measured one from the Crystallography Open Database"}, "values": {"replaces": "Nb", "heat_of_solution_from_its_element_eV": -1.0, "chemical_potential_of_the_replaced_atom_for_that_heat_from_its_element_eV": -2.67, "heat_of_solution_at_saturation_eV": 0.16, "change_of_volume_Å3_per_solute_atom": -6.8}, "ground_state": {"method": "r²SCAN+rVV10", "program": "dft", "energy_above_hull_meV_per_atom": 0, "magnetic_order": "ferromagnetic", "kind_of_order_is_decided_in_this_method": false}, "notes_on_the_results": {"notes": ["Its heat of solution on Nb is −1.00 eV, counted from fcc Ir (space group Fm-3m), so dissolving it gives off heat. That is for the growth of the host that favours the solute most, with a chemical potential, counted from the element at 0 K, of −2.67 eV for Nb, in equilibrium with solid NbSe₃ from the Materials Project. The heat would be 2.30 eV on Se, in the growth that favours each. So those differences needn't be site preferences. The Ir prefers the site of Nb to that of Se by 3.84 eV where the host is grown poorest in Nb, and the site of Nb to that of Se by 2.22 eV where it is poorest in Se. At saturation the heat on Nb is 0.16 eV, with chemical potentials, counted from the elements at 0 K, of −0.30 eV for Ir and −1.81 eV for Nb, in equilibrium with solid NbIrSe₄ (structure by analogy). That heat depends on how stable solid NbIrSe₄ really is, for which only a predicted structure was used. The higher the heat at saturation, the less dissolves.", "With the Ir on Nb, relaxing moves the nearest atoms: 6 Se by 0.06 Å inwards. The Ir stays on the site, and as nearest neighbours has 6 Se at 2.54 Å. By the cell's stress and the host's bulk modulus, each atom of Ir would shrink the crystal by 6.8 Å³, or 30% of a mean atom's volume. The Ir has next to no moment. It changes the crystal's net moment by −3.83 μB.", "On Se the Ir would change the volume by −2.4 Å³, and has 3 Nb at 2.50 Å.", "No site between the atoms was calculated. Each cell was relaxed again after the Ir had been pushed 0.3 Å off its place, so that no symmetry could hold it. That gained no more than 0.02 eV. A lower form may still have been missed. Zero-point motion and the entropy of vibrations are left out.", "The remaining notes are on the crystal's structure and ground state.", "The magnetic order is undecided, since the lowest states are too close to rank with confidence.", "The gap depends on the order: in r²SCAN+rVV10 and on the same k-points, another state, with opposed spins and no net moment, has a gap of 0.22 eV."]}, "run_times": {"this_property": ["Choice of a supercell: 4 s on 16 vCPUs (AMD EPYC).", "r²SCAN+rVV10 single point, 9 runs (spin-polarised): from 12 s (6 atoms, 1,620 k-points) to 3.9 min (54 atoms, 180 k-points) on 16 vCPUs (AMD EPYC), summing to 13 min.", "r²SCAN+rVV10 relaxation in a fixed cell, 6 runs (54 atoms, 3×3×3 k-mesh, spin-polarised): from 81 s (4 steps) to 5.3 min (7 steps) on 16 vCPUs (AMD EPYC), summing to 17 min.", "Together these used 8.1 vCPU-hours.", "Its runs, timed or not, include those on the perfect crystal, but not any shared ones behind its elements' energies and its competing phases."]}}